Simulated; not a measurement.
{"formula": "BaTiOF4", "space_group": "Pbcm", "property": "Seebeck coefficient against doping and temperature", "of": {"carriers": "electrons"}, "method": {"name": "Boltzmann equation at a constant relaxation time, on r²SCAN's bands with spin–orbit coupling", "program": "The DFT code and BoltzTraP2 26.3.1", "known_error": "In our only tests with gaps over 1 eV in r²SCAN, on three oxides and TiCoSb, whose gaps reach 2.2 eV, it fell short of all 14 measured coefficients, typically by a third. Our checks add no k-points between the lines that a note describes, so a value can occasionally be off by several times what they show, above all where many bands cross near an edge, as in a supercell."}, "notes": ["Each mass is that of one parabolic band with as many electrons and the same conductivity or Seebeck coefficient.", "While one sign of carrier conducts, the coefficient depends on how the relaxation time changes with energy, and not on its length. The second set of values has scattering in proportion to the density of states, which in doped crystals missed measurements by more, nearly always falling short, and sometimes had the wrong sign.", "The highest power factor is sought among the dopings of 10¹⁷ to 10²¹ per cm³ that give the coefficient the carriers' own sign, and leave the Fermi level within 0.5 eV of the gap.", "Doping only moves the Fermi level in the static crystal's bands, which is crude at 10²¹ per cm³. Phonon drag and polarons are left out, and whether the crystal can be so doped or so heated isn't calculated.", "The remaining notes are on the crystal's structure and ground state.", "In a wide-gap oxide of Ti, V, Nb, Ta, Mo or W, the gap in r²SCAN is typically 0 to 15% below the measured edge of absorption, by our tests."], "caution": "Some of these results are doubtful; see the notes after them.", "structure": {"cell": {"a": 5.152, "b": 13.741, "c": 5.532}, "sites": [["Ba", "4d", 0.2415, 0.0932, 0.25], ["Ti", "4d", 0.186, 0.8232, 0.25], ["O", "4c", 0.9533, 0.25, 0], ["F", "4d", 0.1023, 0.4134, 0.25], ["F", "4d", 0.4905, 0.2647, 0.25], ["F", "8e", 0.3188, 0.5816, 0.5126]], "relaxed_in": "r²SCAN", "starting_structure": "a measured one from the Crystallography Open Database"}, "values": {"net_doping_per_cm3": [1e+18, 1e+19, 1e+20, 1e+21], "seebeck_coefficient_microvolt_per_K": {"300 K": [-756, -557, -358, -152], "600 K": [-779, -580, -381, -176], "900 K": [-792, -593, -394, -190]}, "seebeck_coefficient_with_scattering_by_density_of_states_microvolt_per_K": {"300 K": [-781, -582, -383, -175], "600 K": [-791, -593, -393, -186], "900 K": [-796, -598, -399, -193]}, "seebeck_coefficient_by_axis_microvolt_per_K": {"a": {"300 K": [-678, -480, -279, -61], "600 K": [-725, -527, -328, -128], "900 K": [-815, -617, -420, -242]}, "b": {"300 K": [null, null, null, -104], "600 K": [-756, -557, -358, -159], "900 K": [-799, -601, -402, -208]}, "c": {"300 K": [-757, -558, -359, -153], "600 K": [-779, -581, -382, -176], "900 K": [-792, -593, -394, -190]}}, "conductivity_over_relaxation_time_1e18_per_ohm_m_s": {"300 K": [0.005, 0.05, 0.5, 4.8], "600 K": [0.004, 0.04, 0.4, 3.7], "900 K": [0.0031, 0.031, 0.31, 2.8]}, "conductivity_over_relaxation_time_by_axis_1e18_per_ohm_m_s": {"a": {"300 K": [0.00012, 0.0011, 0.011, 0.071], "600 K": [5.2e-05, 0.00052, 0.005, 0.038], "900 K": [3.6e-05, 0.00036, 0.0035, 0.03]}, "b": {"300 K": [null, null, null, 0.068], "600 K": [5.3e-05, 0.00053, 0.0052, 0.044], "900 K": [3.9e-05, 0.00039, 0.0039, 0.035]}, "c": {"300 K": [0.015, 0.15, 1.5, 14], "600 K": [0.012, 0.12, 1.2, 11], "900 K": [0.0092, 0.092, 0.91, 8.4]}}, "fermi_level_above_the_conduction_band_bottom_eV": {"300 K": [-0.18, -0.12, -0.06, 0.01], "600 K": [-0.4, -0.28, -0.16, -0.03], "900 K": [-0.62, -0.45, -0.27, -0.07]}, "conductivity_mass_in_electron_masses": {"300 K": [5.6, 5.6, 5.6, 5.9], "600 K": [7.0, 7.0, 7.1, 7.6], "900 K": [9.1, 9.2, 9.2, 10]}, "seebeck_mass_in_electron_masses": {"300 K": [7.6, 7.6, 7.5, 6.2], "600 K": [4.6, 4.6, 4.5, 3.9], "900 K": [3.4, 3.4, 3.3, 2.9]}, "highest_power_factor_over_relaxation_time_1e10_W_per_m_K2_s": {"300 K": 12, "600 K": 12, "900 K": 10}, "doping_at_that_power_factor_per_cm3": {"300 K": 7e+20, "600 K": 8e+20, "900 K": 9e+20}, "seebeck_coefficient_at_that_power_factor_microvolt_per_K": {"300 K": -192, "600 K": -197, "900 K": -200}, "gap_of_these_bands_eV": 3.93}, "ground_state": {"method": "r²SCAN", "program": "dft", "energy_above_hull_meV_per_atom": 0, "magnetic_order": "none"}, "notes_on_the_results": {"notes": ["The electrons are so heavy that they may hop rather than move in bands, which the calculation assumes.", "The bands have a gap of 3.93 eV, against a gap of 3.93 eV without spin–orbit coupling.", "The sums count the calculated bands' states within 1.2 eV of the band edges, with BoltzTraP2's limit on the Fermi function's argument (fd._FD_XMAX) set to 60. For the second set, our script finds the mean squared velocity at each energy in bins of 0.005 meV, on up to eight randomly shifted k-meshes.", "BoltzTraP2 interpolated the bands from 333 k-points that symmetry leaves distinct, and misses further points near the edges by about 1 meV. The crystal's lattice planes lie up to 13.7 Å apart, so each k-point near a band edge was put on a line of 16 across the zone, at right angles to those planes. As a check, the sums were repeated with lines of half as many, and with a Fourier series that is smoother from one line to the next, each time with other random shifts. That changes the given tables of Seebeck coefficients and conductivities by 5% or less, with a coefficient's size taken as at least 86 μV/K and at most 500. Any that it changes by over 5%, or doesn't give, is null, as is an axis's coefficient wherever its conductivity is. So is any mass or power factor that rests on one, or itself changes by over 10%, or whose best doping isn't settled.", "The values without an axis are for grains of all orientations side by side. It can conduct under 5% as well along a and along b as it does at best, so the coefficient there is of little use."]}, "run_times": {"this_property": ["r²SCAN+SOC single point with band energies, 2 runs (28 atoms, 24 k-points): 29 s (bands at 27 k-points) and 54 s (bands at 70 k-points) on 16 vCPUs (AMD EPYC).", "r²SCAN+SOC single point with band energies, 2 runs (28 atoms, 24 k-points, bands at 131 k-points): 3.0 to 3.8 min each on 16 vCPUs (Intel Xeon).", "BoltzTraP2, band interpolation and Boltzmann transport, 3 runs (28 atoms, 22 bands): from 36 s (185 irreducible k-points) to 46 s (333 irreducible k-points) on 4 vCPUs (AMD EPYC), summing to 2.0 min.", "Together these used 2.3 vCPU-hours."]}}